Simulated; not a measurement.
{"fragment": "SiH2I2", "formula": "SiH2I2", "face": "CoSi₂(110)", "about": "Part of a network of reactions for the thermal atomic layer deposition of CoSi2 on itself. The slab was cut from the crystal at rev-vdW-DF2's lattice (a = 5.349 Å), and is 7.6 Å thick, with its lowest 60% of atoms held and Co and Si outermost. In rev-vdW-DF2 its surface energy is 16% above that of the lowest face that was tried, (111), at chemical potentials midway between those of the film's equilibria with its two neighbouring solids. In rev-vdW-DF2's tests of this slab with Cl, CO and an adatom, a finer k-mesh than the energies' moved an energy of adsorption by up to 0.03 eV (1.8%), a wider cell (where the site was the same) by 0.02 eV (1.3%), and more held layers by 0.03 eV (1.8%), where the percentages are of those energies' mean size.", "method": "Plane-wave PAW DFT. rev-vdW-DF2 made the structures and vibrations, from starts that learned potentials proposed, and r²SCAN+rVV10, optB88-vdW and RPBE are single points on those structures. optB88-vdW is close kin to rev-vdW-DF2, so their agreement shows little, and RPBE has no dispersion, so it binds large fragments too weakly. A star marks what is adsorbed. Each fragment is alone in its cell on a clean face, where a film that grows is crowded and rough. Energies are electronic, with no zero-point energy unless they say so. The slab is Co30Si60, with its lowest 54 atoms held, in a cell of 1.21 nm² by 25 Å, with a dipole correction. Its k-mesh is 2×2 shifted for structures and 3×3 shifted for energies, which are extrapolated from a Gaussian smearing of 0.2 eV. Each energy had a search for lower electronic states. rev-vdW-DF2's also tested for a magnet, and the other methods have spin only where it found one. Free molecules and solids were relaxed in rev-vdW-DF2 too, in cells and meshes of their own, and each method has one cutoff for them and the slab. Atoms count as bonded within 1.22 times the sum of their covalent radii plus 0.1 Å, and hollows of different stacking aren't told apart. Wavenumbers are with the slab held still, so by the reduced mass the stretch of a bond to one of its atoms is too low, by up to about half where that atom is much the lighter.", "search": "The learned potential PET-MAD relaxed 112 starts, which were made by bringing the free molecule down onto the face, so a form that lies behind a barrier isn't among them. It then tried 64 changes to the lowest. Another learned potential relaxed 144 more starts. DFT relaxed 5 of the proposed structures.", "known_errors": ["Against 9 binding energies of H, O and small molecules on Ru, Rh and Ir, derived from measurements, the mean absolute error was 0.33 eV (29% of the mean size) in rev-vdW-DF2, 0.49 (43%) in r²SCAN+rVV10, 0.33 (29%) in optB88-vdW and 0.29 (25%) in RPBE. In rev-vdW-DF2, all of them were too strong. RPBE's error is mostly that of NH₃ and two alkanes, which it binds too weakly or not at all. In rev-vdW-DF2, 7 differences between them of over 0.2 eV (0.61 on average) were 25% off, and 100% had the right sign. So rev-vdW-DF2 missed our pass mark (0.2 eV and 25%, with differences under 50% off and 85% right in sign). Trends between faces are barely tested. No measured case had a halogen, a precursor or a large ligand, or was on Mo or a compound.", "A random 75 early fragments were searched again, about three times as hard and from another seed. In rev-vdW-DF2 that found a state over 0.1 eV lower (3% of a mean formation energy) in 6 of them, by at most 0.8 eV. The larger ones among them had had about 50 to 65 starts on PET-MAD, where later ones have 112."], "first_starts_that_became_something_else_on_PET-MAD": {"SiHI2* + H*": 38, "SiHI* + H* + I*": 33}, "adsorption_energy_eV": {"reaction": "SiH2I2(g) → SiH2I2*", "rev-vdW-DF2": -0.98, "r²SCAN+rVV10": -1.06, "optB88-vdW": -1.03, "RPBE": 0.03, "range": "1.09 eV, 141% of their mean size (0.08 eV without RPBE)", "signs": "too near zero to tell"}, "formation_energy_eV": {"reaction": "2 HI(g) + SiH4(g) → SiH2I2* + 2 H2(g)", "rev-vdW-DF2": -2.31, "r²SCAN+rVV10": -2.46, "optB88-vdW": -2.39, "RPBE": -1.2, "range": "1.26 eV, 60% of their mean size (0.15 eV without RPBE)", "signs": "agree"}, "desorption": {"about": "Whole, by detailed balance with an ideal gas, assuming that every collision sticks with no barrier, on 15 sites a nm². It may react sooner. The adsorbate's atoms vibrate harmonically on a rigid slab, with imaginary modes and those under 50 cm⁻¹ raised to that, which understates the entropy of what is loosely bound.", "°C": [200, 300, 400], "rev-vdW-DF2_zero_point_change_on_adsorbing_eV": 0.01, "free_energy_of_adsorption_at_10_Pa_eV": {"rev-vdW-DF2": [0.34, 0.6, 0.85], "r²SCAN+rVV10": [0.25, 0.51, 0.77], "optB88-vdW": [0.29, 0.55, 0.8]}, "log10_rate_constant_per_s": {"rev-vdW-DF2": [7.3, 8.9, 10.0], "r²SCAN+rVV10": [6.4, 8.2, 9.4], "optB88-vdW": [6.7, 8.4, 9.6], "range": [0.9, 0.7, 0.6]}, "unbound_at_this_structure_or_too_weakly_bound_for_a_rate_in": ["RPBE"]}, "in_rev-vdW-DF2": {"bonded": "I to 1 Co (×2)", "bonds_to_the_slab_Å": {"I1–Co(s)": [2.7], "I5–Co(s)": [2.7]}, "own_bonds_Å": {"I1–Si2": 2.49, "Si2–H3": 1.49, "Si2–H4": 1.49, "Si2–I5": 2.49}, "bader_charge_e": 0.16, "bader_charges_e": {"I1": -0.39, "Si2": 2.16, "H3": -0.62, "H4": -0.61, "I5": -0.38}, "work_function_eV": {"clean": 5.09, "with_it": 4.19}, "d_band_centre_of_the_bonded_atoms_when_clean_eV": -1.17, "largest_move_of_a_slab_atom_Å": 0.13, "wavenumbers_cm-1": "26 28 38 68 72 81 102 286 337 429 600 687 843 2160 2197", "poses_and_their_eV_above_it_on_the_structures_mesh": [["I to 1 Co (×2)", 0.0], ["I to 1 Co", 0.17], ["I to 1 Co", 0.2]], "structure_Å": "I1 0.00 0.00 2.81; Si2 -0.44 -2.31 3.63; H3 -0.37 -2.28 5.11; H4 -1.74 -2.77 3.08; I5 1.35 -3.82 2.81; Co(s) -0.13 -0.23 0.12; Co(s) 1.09 -3.72 0.13"}, "run_times": ["a search for a fragment's poses with the learned potential PET-MAD (95 atoms): 1,043 s on 16 vCPUs (AMD EPYC).", "relaxations with a learned potential, and not DFT (95 atoms): 18 s on one shared H100.", "rev-vdW-DF2 relaxation of a slab, 6 runs (90 to 95 atoms): 25 to 203 s each on 16 vCPUs (AMD EPYC, Intel Xeon).", "rev-vdW-DF2 single point on a slab, with a search for lower electronic states, 3 runs (90 to 95 atoms): 59 to 470 s each on 16 vCPUs (AMD EPYC, Intel Xeon).", "r²SCAN+rVV10 single point on a slab, with a search for lower electronic states, 2 runs (90 to 95 atoms): 132 to 329 s each on 16 vCPUs (AMD EPYC, Intel Xeon).", "optB88-vdW single point on a slab, with a search for lower electronic states, 2 runs (90 to 95 atoms): 154 to 186 s each on 16 vCPUs (Intel Xeon).", "RPBE single point on a slab, with a search for lower electronic states, 2 runs (90 to 95 atoms): 38 to 108 s each on 16 vCPUs (AMD EPYC, Intel Xeon).", "rev-vdW-DF2 force constants of an adsorbate by finite differences in the DFT code (95 atoms): 932 s on 16 vCPUs (Intel Xeon)."]}